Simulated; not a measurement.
{"formula": "Ta2CoIr5", "space_group": "Amm2", "property": "magnetic ground state among collinear orders", "method": {"name": "r²SCAN", "program": "dft", "known_error": "On metals of V to Ni other than oxides and halides in our tests, it told rightly whether a magnet has a net moment or is an antiferromagnet in 82 of 96, made strong magnets' net moments 14% too large on average, and gave moments to 13 of 22 that have no magnetic order. Its competing phases and elements may have used any of our builds. Put on one zero, their energies agreed within 0.13 meV per atom in nine of ten, but about one magnetic run in fifty ended in another state."}, "notes": ["The moments are spins alone, and a site's is that within a sphere whose radius is about 0.4 of its atom's shortest bond.", "A label such as Ir2 counts that element's sites, in the structure's order.", "The values with spin–orbit coupling rest on a further run, with no atom moved and the spins started along c. All the others leave it out.", "r²SCAN puts the magnetic metals Cr, Fe and Co too low in energy beside many of their compounds, so one that has been made can seem unstable, most of all where that element is among its competing phases.", "Plain r²SCAN's moments in the antiferromagnetic metals that we tested were about right where the measured ones are large, but 1 to 2 μB too high where those are about 2 μB or less. Plain r²SCAN also gives moments, small or large, to many metals that have no magnetic order."], "caution": "Some of these results are doubtful; see the notes after them.", "values": {"magnetic_order": "antiferromagnetic", "kind_of_order_is_decided_in_this_method": true, "net_moment_μB_per_formula_unit": 0.0, "site_moments_μB": {"Co": [1.55, -1.55], "Ir2": [0.07, -0.07]}, "with_spin_orbit": {"sizes_of_spin_moments_μB": {"Co": 1.55}}, "without_it_on_the_same_k_points": {"sizes_of_spin_moments_μB": {"Co": 1.55}}, "list_of_orders": [{"order": "the ground state's order (spins opposed in none of the Co–Co pairs at 4.42 Å, all at 5.50 Å and none at 5.52 Å)", "energy_meV_per_magnetic_atom": -64}, {"order": "spins opposed in none of the Co–Co pairs at 4.42 Å, half at 5.50 Å and all at 5.52 Å", "energy_meV_per_magnetic_atom": -9.0}, {"order": "spins opposed in all of the Co–Co pairs at 4.42 Å, all at 5.50 Å and none at 5.52 Å", "energy_meV_per_magnetic_atom": -8.4}, {"order": "parallel spins", "energy_meV_per_magnetic_atom": 0}]}, "structure": {"cell": {"a": 4.419, "b": 5.516, "c": 9.504}, "sites": [["Ta", "2a", 0, 0, 0], ["Ta", "2b", 0.5, 0, 0.3332], ["Co", "2a", 0, 0, 0.5007], ["Ir", "2b", 0.5, 0, 0.828], ["Ir", "4d", 0, 0.245, 0.7482], ["Ir", "4e", 0.5, 0.2421, 0.58]], "relaxed_in": "r²SCAN", "starting_structure": "a calculated one from the Open Quantum Materials Database"}, "ground_state": {"method": "r²SCAN", "program": "dft", "energy_above_hull_meV_per_atom": 11}, "notes_on_the_results": {"notes": ["By their coarse meshes of k-points, the list's energies can be several meV off.", "Spins are parallel out to 4.42 Å, and opposed in all of the Co–Co pairs at 5.49 Å and in none at 5.52 Å. The spins form alternating (001) layers, 4.8 Å apart.", "This is the lowest state found from seven collinear starts. The list's distances and energies, per Co, are from rougher runs with fewer k-points, on the structure relaxed from parallel spins. With the two compared states relaxed and with the full k-points, this state lies 65 meV per Co below parallel spins. The list leaves out further states, from +27 up."]}}